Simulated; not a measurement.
{"formula": "Ti2AlB2", "space_group": "Cmmm", "property": "electric field gradients and quadrupole couplings", "method": {"name": "r²SCAN", "program": "dft", "known_error": "In our tests on 74 crystals, 83 quadrupole couplings of various elements lay typically 10% from the measured ones, and within 25% four times in five, though small ones can be far off."}, "notes": ["The gradients are for atoms at rest. Vzz is the tensor's principal value of largest size. A coupling is the size of eQVzz/h, for the isotope's tabulated quadrupole moment Q (Stone, IAEA, INDC(NDS)-0833, 2021)."], "caution": "Some of these results are doubtful; see the notes after them.", "structure": {"cell": {"a": 3.041, "b": 11.283, "c": 3.301}, "sites": [["Ti", "4i", 0, 0.144, 0], ["Al", "2c", 0.5, 0, 0.5], ["B", "4j", 0, 0.2897, 0.5]], "relaxed_in": "r²SCAN", "starting_structure": "a calculated one from the Alexandria database"}, "values": {"sites": {"Ti": {"Vzz_1e21_V_per_m2": -1.42, "asymmetry": 0.56, "isotope": "49Ti", "quadrupole_coupling_size_MHz": 8.46, "highest_NQR_line_MHz": 1.75}, "Al": {"Vzz_1e21_V_per_m2": -0.57, "asymmetry": 0.99, "isotope": "27Al", "quadrupole_coupling_size_MHz": 2.02, "highest_NQR_line_MHz": 0.537}, "B": {"Vzz_1e21_V_per_m2": 0.44, "asymmetry": 0.16, "isotope": "11B", "quadrupole_coupling_size_MHz": 0.433, "highest_NQR_line_MHz": 0.217}}}, "ground_state": {"method": "r²SCAN", "program": "dft", "energy_above_hull_meV_per_atom": 24, "magnetic_order": "none"}, "notes_on_the_results": {"notes": ["By Löwdin's projections, Al's p orbital along the axis of Vzz holds 0.70 electrons, and the two across it 0.84 each on average. These counts move charge from anions to cations, so they compare only between sites with like neighbours, and to about 0.03 electron. In our tests an imbalance of under 0.2 electron followed the gradient poorly.", "At Ti and B, a coarser mesh of k-points may change the gradient by up to a quarter, or by 0.04 × 10²¹ V/m² where it is small.", "Where the asymmetry is near 1, Vzz's sign and axis say little."]}, "run_times": {"this_property": ["r²SCAN single point with electric field gradients (5 atoms, 7,200 k-points): 9 s on 16 vCPUs (AMD EPYC).", "r²SCAN single point with electric field gradients (5 atoms, 3,234 k-points): 14 s on 4 vCPUs (AMD EPYC).", "r²SCAN single point (5 atoms, 1,728 k-points): 10 s on 4 vCPUs (AMD EPYC).", "Together these used 4.0 vCPU-minutes."]}}